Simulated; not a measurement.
{"formula": "Nb3WMo8", "space_group": "Immm", "property": "Bader charges", "method": {"name": "r²SCAN, with Bader's analysis of the density", "program": "our DFT code", "known_error": "In our tests on over 100 crystals, our DFT code's and VASP's mean charges of an element differed by 0.01 e in the median, and by about 0.3 e at most, in perchlorates, where our DFT code's match a calculation with all the electrons."}, "notes": ["Sites are numbered by element in the order of the structure's list, and are given only where an element's atoms differ by 0.05 e or more.", "A Bader charge is not an oxidation state: in a salt it's usually smaller, and in an alloy it also counts how the atoms share the space.", "Our own script averages the atoms' charges, and gives any maximum of the density on a bond between two like atoms of a non-metal or metalloid to those atoms.", "Electrons between the atoms, as in an electride, count as an atom's unless the density has a maximum there.", "The values leave out spin–orbit coupling."], "values": {"mean_charges_e": {"Nb": 0.66, "W": -0.31, "Mo": -0.21}, "charges_of_unlike_sites_e": {"Nb1": 0.62, "Nb2": 0.68, "Mo1": -0.13, "Mo2": -0.27, "Mo3": -0.21}, "mean_basin_volumes_Å3": {"Nb": 14.5, "W": 17.9, "Mo": 16.6}}, "structure": {"cell": {"a": 4.501, "b": 9.017, "c": 9.57}, "sites": [["Nb", "2a", 0, 0, 0], ["Nb", "4h", 0, 0.2491, 0.5], ["W", "2d", 0.5, 0, 0.5], ["Mo", "4i", 0, 0, 0.332], ["Mo", "4j", 0.5, 0, 0.1708], ["Mo", "8l", 0, 0.252, 0.1694]], "relaxed_in": "r²SCAN", "starting_structure": "a calculated one from the Alexandria database"}, "ground_state": {"method": "r²SCAN", "program": "our DFT code", "energy_above_hull_meV_per_atom": 0, "magnetic_order": "none"}, "run_times": {"this_property": ["Our DFT code, r²SCAN single point with Bader charges (12 atoms, 540 k-points): 20 s on 16 vCPUs (AMD EPYC)."]}}